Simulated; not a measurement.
{"formula": "RbBaFe2Cl8", "space_group": "C2/m", "property": "electric field gradients and quadrupole couplings", "method": {"name": "r²SCAN+U+rVV10 (U = 2.5 eV on Fe)", "program": "dft", "known_error": "In our tests on 74 crystals, none a known magnet or with a U, 83 quadrupole couplings lay typically 10% from the measured ones, but small ones can be far off, and in four salts with nearly degenerate d orbitals Fe's Mössbauer splittings were mostly 1.6 to 3 times too large."}, "notes": ["The gradients are for atoms at rest. Vzz is the tensor's principal value of largest size. A coupling is the size of eQVzz/h, for the isotope's tabulated quadrupole moment Q (Stone, IAEA, INDC(NDS)-0833, 2021). A site's number counts its element's sites in the structure's order.", "The gradients are those of the magnetic state, whose order, uneven filling of the orbitals or slight distortion can give a site a gradient or an asymmetry that the structure's symmetry forbids. Where it makes a site's atoms differ, the largest is given. An NQR line leaves out the hyperfine field of that order, which would split it.", "The remaining notes are on the crystal's structure and ground state.", "r²SCAN+U+rVV10 can choose the wrong magnetic order, or give one to a crystal that really has none."], "caution": "Some of these results are doubtful; see the notes after them.", "structure": {"cell": {"a": 9.822, "b": 7.043, "c": 10.502, "beta": 93.11}, "sites": [["Rb", "2a", 0, 0, 0], ["Ba", "2c", 0, 0, 0.5], ["Fe", "4i", 0.4272, 0, 0.7489], ["Cl", "4i", 0.3174, 0, 0.5503], ["Cl", "4i", 0.3259, 0, 0.9325], ["Cl", "8j", 0.0666, 0.2447, 0.7414]], "relaxed_in": "r²SCAN+U+rVV10 (U = 2.5 eV on Fe)", "starting_structure": "a calculated one from the Alexandria database"}, "values": {"sites": {"Rb": {"Vzz_1e21_V_per_m2": -4.58, "asymmetry": 0.38, "isotope": "87Rb", "quadrupole_coupling_size_MHz": 14.8, "highest_NQR_line_MHz": 7.57}, "Ba": {"Vzz_1e21_V_per_m2": -13.0, "asymmetry": 0.15, "isotope": "137Ba", "quadrupole_coupling_size_MHz": 74.3, "highest_NQR_line_MHz": 37.3}, "Fe": {"Vzz_1e21_V_per_m2": 11.7, "asymmetry": 0.23}, "Cl1": {"Vzz_1e21_V_per_m2": 7.5, "asymmetry": 0.12, "Vzz_axis": "towards a neighbouring Fe", "isotope": "35Cl", "quadrupole_coupling_size_MHz": 14.8, "highest_NQR_line_MHz": 7.42}, "Cl2": {"Vzz_1e21_V_per_m2": 9.05, "asymmetry": 0.24, "Vzz_axis": "towards a neighbouring Fe", "isotope": "35Cl", "quadrupole_coupling_size_MHz": 17.9, "highest_NQR_line_MHz": 9.03}, "Cl3": {"Vzz_1e21_V_per_m2": 7.3, "asymmetry": 0.24, "Vzz_axis": "towards a neighbouring Fe", "isotope": "35Cl", "quadrupole_coupling_size_MHz": 14.4, "highest_NQR_line_MHz": 7.28}}}, "ground_state": {"method": "r²SCAN+U+rVV10", "program": "dft", "energy_above_hull_meV_per_atom": 105, "magnetic_order": "ferromagnetic", "kind_of_order_is_decided_in_this_method": false}, "notes_on_the_results": {"notes": ["By Löwdin's projections, Cl1's p orbital along the axis of Vzz holds 1.79 electrons, and the two across it 1.89 each on average; Cl2's p orbital along the axis of Vzz holds 1.78 electrons, and the two across it 1.92 each on average; Cl3's p orbital along the axis of Vzz holds 1.78 electrons, and the two across it 1.90 each on average. These counts move charge from anions to cations, so they compare only between sites with like neighbours, and to about 0.03 electron. In our tests an imbalance of under 0.2 electron followed the gradient poorly.", "At Rb, Ba and Fe, a coarser mesh of k-points may change the gradient by up to a quarter, or by 0.04 × 10²¹ V/m² where it is small.", "The remaining notes are on the crystal's structure and ground state.", "The crystal's relaxation moved far from the starting structure.", "The magnetic order is undecided, since the lowest states are too close to rank with confidence.", "The electrons with a U may settle in several states, and this is the lowest that a search found in this cell.", "The ground state's Fermi level lies about 0.1 eV above a gap of about 1.4 eV, with 1 electron between them for every 12 atoms, and less than 0.1 eV below a gap of about 1.5 eV, with 1 hole between them for every 12 atoms.", "The crystal comes out as a metal with its U, which suits insulators: a U favours moments, and an order of charges or orbitals that would open a gap can be missed."]}, "run_times": {"this_property": ["r²SCAN+U+rVV10 single point with electric field gradients, 2 runs (12 atoms, spin-polarised): 1.9 min (256 k-points) and 3.6 min (576 k-points) on 16 vCPUs (Intel Xeon).", "r²SCAN+U+rVV10 single point (12 atoms, 256 k-points, spin-polarised): 1.7 min on 16 vCPUs (Intel Xeon).", "Together these used 1.9 vCPU-hours."]}}